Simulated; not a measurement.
{"formula": "Ag2CuPSe4", "space_group": "I-4", "property": "refractive index and optical absorption", "method": {"name": "r²SCAN by independent particles, moved to HSE06's gap, without excitons, local fields, phonons or spin–orbit coupling", "program": "dft", "known_error": "In our tests on 54 crystals with direct gaps over 1.2 eV, it missed the refractive index measured below the gap by 3% on average, while Abbe numbers were about a quarter too high, and absorption near the edge was often only half the measured."}, "notes": ["The onsets share the error of HSE06's gap. In our tests on 80 compounds of Cu or Ag, HSE06 missed the measured gap by 0.35 eV on average, and was usually too narrow.", "The remaining notes are on the crystal's structure and ground state.", "r²SCAN puts Cu's and Ag's filled d levels too high, so such a compound's gap is typically 0.6 to 1.1 eV too narrow, and can close."], "caution": "Some of these results are doubtful; see the notes after them.", "structure": {"cell": {"a": 5.94, "c": 10.573}, "sites": [["Ag", "2a", 0, 0, 0], ["Ag", "2c", 0, 0.5, 0.25], ["Cu", "2b", 0, 0, 0.5], ["P", "2d", 0, 0.5, 0.75], ["Se", "8g", 0.202, 0.2647, 0.6273]], "relaxed_in": "r²SCAN", "starting_structure": "a calculated one from the Alexandria database"}, "values": {"refractive_index_at_long_wavelengths": 3.0, "electronic_permittivity": 8.97, "refractive_index_at_589_nm": 3.73, "refractive_index_at_589_nm_by_polarisation": {"across c": 3.7, "along c": 3.79}, "birefringence_at_long_wavelengths": 0.002, "birefringence_at_589_nm": 0.083, "abbe_number": null, "onset_of_direct_absorption_at_1_per_μm_eV": 1.31, "onset_above_band_gap_eV": 0.03, "onset_of_direct_absorption_at_10_per_μm_eV": 2.03, "direct_absorption_at_589_nm_per_μm": 13, "efficiency_of_an_ideal_solar_cell_0.5_μm_thick_by_direct_absorption_percent": 31.7}, "ground_state": {"method": "r²SCAN", "program": "dft", "energy_above_hull_meV_per_atom": 10, "magnetic_order": "none"}, "notes_on_the_results": {"notes": ["Every transition is moved up by 0.64 eV, which makes the least direct gap 1.28 eV, as in HSE06. That is also its band gap.", "The transition across r²SCAN's least direct gap, at Γ, is allowed: its Kane energy 2|p|²/m is 5.4 eV, as a mean over polarisations (5.2 across c and 5.9 along c). That is summed over the 3 transitions within about 0.03 eV of the lowest.", "The polarisations' onsets lie close together: their spread, from where one reaches 1 per μm to where all do, is 0.03 eV.", "Up to 8 eV, the mean ε₂, smoothed, has peaks of 9.0 at 2.3 eV, 11 at 3.8 eV and 6.6 at 5.9 eV.", "Light of 589 nm lies above the direct gap, so the index there is the real part of a complex one, which we haven't tested and which can change fast with the wavelength. The mean index doesn't rise from 656 nm to 486, where it is 3.53 and 2.66, so it has no Abbe number.", "Sunlight (AM1.5G) offers 36.4 mA/cm² above the band gap of 1.28 eV, of which a film 500 nm thick on a mirror, with no reflection at its front, absorbs 35.1. With only the radiative loss of a perfect absorber with that gap, a film's efficiency would be 31.7%. That is as uncertain as the absorption near the edge.", "The shift exceeds the gap that it corrects, so the strength of the absorption near the edge is uncertain.", "Spin–orbit coupling, which is left out, narrows the band gap by 0.05 eV, and may move the onsets by as much."]}, "run_times": {"this_property": ["HSE06 single point with band energies (8 atoms, 75 k-points, bands at 2 k-points): 66 s on 16 vCPUs (Intel Xeon).", "r²SCAN single point with independent-particle optics, 2 runs (8 atoms, 6×6×6 k-mesh): 22 s (1 k-point for the optics, 13 empty bands) and 2.4 min (36 empty bands) on 4 vCPUs (AMD EPYC).", "Together these used 28 vCPU-minutes."]}}